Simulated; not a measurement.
{"formula": "AgZn3Ga", "space_group": "Cmcm", "property": "plasma frequency and Fermi velocity", "method": {"name": "r²SCAN", "program": "The DFT code and BoltzTraP2 26.3.1", "known_error": "In our tests on 28 metals, its plasma frequencies missed the measured ones by 13% in the median and were mostly too high, most of all in the magnets Fe and FeSn, at 1.7 and 2.6 times the measured."}, "notes": ["BoltzTraP2 interpolated the bands from 996 irreducible k-points. The sums over the Fermi surface are at 300 K, without spin–orbit coupling. The plasma frequency is Drude's, unscreened. All electrons are taken to have one mean free path λ, which isn't calculated. Correlations that make electrons heavier are left out."], "structure": {"cell": {"a": 4.363, "b": 12.018, "c": 5.974}, "sites": [["Ag", "4c", 0, 0.1218, 0.25], ["Zn", "4c", 0, 0.8792, 0.25], ["Zn", "8f", 0, 0.3125, 0.5011], ["Ga", "4c", 0, 0.4965, 0.25]], "relaxed_in": "r²SCAN", "starting_structure": "a calculated one from the Alexandria database"}, "values": {"plasma_frequency_eV": 6.98, "rms_fermi_velocity_1e5_m_per_s": 12.3, "resistivity_times_mean_free_path_1e-16_ohm_m2": 13.0, "lowest_plasma_frequency_eV": 6.24, "highest_plasma_frequency_eV": 7.45, "resistivity_times_mean_free_path_along_best_axis_1e-16_ohm_m2": 11.4, "resistivity_times_mean_free_path_along_worst_axis_1e-16_ohm_m2": 15.6}, "ground_state": {"method": "r²SCAN", "program": "dft", "energy_above_hull_meV_per_atom": 54, "magnetic_order": "none"}, "notes_on_the_results": {"notes": ["The plasma frequency is 7.45 eV along a, 7.20 along c and 6.24 along b, with a root mean square of 6.98. On their own k-mesh, these sums have 0.19 states per eV and atom at the Fermi level.", "The resistivity times λ is 11.4 × 10⁻¹⁶ Ω m² along a, 12.6 along c and 15.6 along b, with a harmonic mean of 13.0.", "The remaining notes are on the crystal's structure and ground state.", "The crystal's relaxation began in space group P2_1/m with 10 atoms in the primitive cell, and ended within 0.03 Å of the higher symmetry of space group Cmcm."]}, "run_times": {"this_property": ["r²SCAN single point with band energies, 5 runs (10 atoms, 280 k-points): from 11 s (bands at 150 k-points) to 21 s (bands at 996 k-points) on 16 vCPUs (AMD EPYC), summing to 80 s.", "BoltzTraP2, band interpolation and Boltzmann transport, 3 runs (10 atoms, 7 bands): from 12 s (150 irreducible k-points) to 19 s (996 irreducible k-points) on 4 vCPUs (AMD EPYC), summing to 43 s.", "Together these used 24 vCPU-minutes."]}}